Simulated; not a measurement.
{"formula": "CuGa3As2Se2", "space_group": "P-4m2", "property": "point defect", "of": {"defect": "Mg on Ga's site", "site": ["Ga", "2f", 0.5, 0.5, 0.2484]}, "method": {"name": "HSE06 supercell at one k-point, with the atoms held where r²SCAN left them after a search in PBEsol, and corrected for its size", "program": "VASP 6.6.1, with our DFT code for the band gap and the permittivities, and pydefect 0.10.1 for the correction", "known_error": "Only two deep acceptors' levels were checked, which were 0.06 and 0.13 eV deeper than measured."}, "notes": ["Only the nearest neighbours are listed, so longer bonds may be left out.", "A shallow level's depth isn't the hybrid's own, since the model takes its mass and permittivity from the study in r²SCAN.", "The remaining notes are on the crystal's structure and ground state.", "r²SCAN puts Cu's and Ag's filled d levels too high, so such a compound's gap is typically 0.6 to 1.1 eV too narrow, and can close."], "caution": "Some of these results are doubtful; see the notes after them.", "structure": {"cell": {"a": 3.976, "c": 11.282}, "sites": [["Cu", "1a", 0, 0, 0], ["Ga", "1d", 0, 0, 0.5], ["Ga", "2f", 0.5, 0.5, 0.2484], ["As", "2g", 0, 0.5, 0.3737], ["Se", "2g", 0, 0.5, 0.8801]], "relaxed_in": "r²SCAN", "starting_structure": "a calculated one, made by putting other elements into a structure from the Materials Project or the Crystallography Open Database and relaxing it with the learned potential PET-OMat"}, "values": {"host_band_gap_eV": 0.97, "stable_charges": [0, -1], "transition_levels": [{"charges": "0/-1", "above_valence_band_eV": 0.05, "below_conduction_band_eV": 0.92, "kind": "shallow acceptor"}]}, "ground_state": {"method": "r²SCAN", "program": "our DFT code", "energy_above_hull_meV_per_atom": 9, "magnetic_order": "none"}, "notes_on_the_results": {"notes": ["Charges from +1 to −1 were calculated, in a supercell of 64 atoms whose images lie 11.2 Å apart. There, at one mean-value k-point, away from Γ, VASP relaxed seven defect structures with PBEsol, and then, with r²SCAN, the best at each charge that the defect held. A relaxation stops, often at its first step in the second functional, once it is predicted to gain under 4 meV more in the first or 8 meV in the second, and that gain is counted. One that runs out of steps may have up to 50 meV left. The size correction (after Kumagai and Oba) uses a static permittivity of 11.5 to 12.3 by axis, from our DFT code's perturbation theory with r²SCAN. That functional gives this crystal a direct gap of only 0.30 eV, so the permittivity is a rough one, from a coarse k-mesh that avoids the points of high symmetry. Of two sites it is on the one that is lowest at a charge of −1, by 0.52 eV in PBEsol. Its other charges were started only there, and on another site its levels may differ.", "VASP then ran HSE06 on two of the defect's structures and on the perfect cell, with the atoms held. Those are the states that were stable in r²SCAN or might become so, and the hybrid hasn't tested any other charge. The valence-band top is the perfect cell's highest level, moved by r²SCAN's step from its k-point to the true top, and the gap of 1.0 eV is HSE06's by our DFT code.", "As the Fermi level rises through the gap, the defect's charge goes from 0 to −1. (0/−1) is shallow: no deeper state of its hole was found, and a hydrogen-like model with a calculated band mass of 0.53 free-electron masses binds it by roughly 0.05 eV. No positive state was found to be stable in the gap.", "Counting from the valence-band top, the study from r²SCAN's energies, in the same gap, has (0/−1) shallow, about 0.05 eV from the valence-band top by a hydrogen-like model.", "At a charge of −1, it has 2 Se at 2.52 Å and 2 As at 2.57 Å, where Ga had 2 As at 2.44 Å and 2 Se at 2.46 Å, and lies 0.3 Å off the site.", "In HSE06 some of the charge is in a band at a charge of 0, so that state is left out.", "These further numbers aren't settled. A state at a charge of 0 isn't counted, since some of the charge is in a band. If it is counted, then by HSE06's own states, at 0 and −1, (0/−1) lies 0.11 eV above the valence-band top. The energy of so spread a hole depends on the cell. At its one k-point, the perfect crystal's highest filled level lies 0.11 eV below the valence-band top, and the hole gains up to 0.09 eV by exchange with itself."]}, "run_times": {"this_property": ["Our DFT code, r²SCAN single point (8 atoms, 50 k-points): 9 s on 4 vCPUs (AMD EPYC).", "Our DFT code, HSE06 single point with band energies, 2 runs (8 atoms, 147 k-points): 71 s (bands at 2 k-points) and 2.4 min (bands at 5 k-points) on 16 vCPUs (AMD EPYC).", "Our DFT code, HSE06 single point (8 atoms, 147 k-points): 47 s on 16 vCPUs (AMD EPYC).", "Our DFT code, r²SCAN single point with band energies (8 atoms, 150 k-points, bands at 4 k-points): 14 s on 4 vCPUs (AMD EPYC).", "Our DFT code, r²SCAN DFPT permittivity and Born charges with their ground state (8 atoms, 50 k-points): 4.5 min on 4 vCPUs (AMD EPYC).", "Our DFT code, r²SCAN DFPT Γ-point phonons with their ground state (8 atoms, 50 k-points): 24 min on 4 vCPUs (AMD EPYC).", "pydefect, finite-size charge corrections, 7 runs: 2 s each on 4 vCPUs, summing to 14 s.", "Its runs, timed or not, include those on the perfect crystal, and the semilocal search for the defect's structures."]}}